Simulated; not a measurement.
{"formula": "Nd2H2SeS", "space_group": "P-3m1", "property": "effective masses", "method": {"name": "r²SCAN without spin–orbit coupling or phonons, as the bare bands' conductivity masses, averaged over each edge's carriers at 300 K", "program": "Our DFT code and BoltzTraP2 26.3.1", "known_error": "We have no test with 4f electrons in the core, and in our tests against HSE06 with spin–orbit coupling, r²SCAN's mean masses were 8% off for the electrons of 12 semiconductors and 13% off for the holes of nine, which were mostly too light."}, "notes": ["A carrier's mass is the harmonic mean over directions.", "The distance to the next band is the least at one k-point, among the states within 0.1 eV of the edge.", "Real 4f levels, which are left out, can lie within the gap, and then take the place of a band edge.", "The remaining notes are on the crystal's structure and ground state.", "Nd is calculated as trivalent, with its 4f electrons held in the core, so their moment and levels are left out. Its PAW file is pslibrary's, regenerated with an added f projector that was set by agreement with VASP.", "The gap in r²SCAN is usually too narrow, but the 4f levels that are left out, above all Pr's and Tb's, can really lie inside a wide gap, and make the real one narrower still."], "values": {"electron_mass_mₑ": 0.4, "electron_masses_by_direction_mₑ": {"in the ab plane": 0.35, "along c": 0.54}, "electron_density_of_states_mass_mₑ": 0.71, "effective_density_of_conduction_states_at_300_K_per_cm3": 1.5e+19, "conduction_bottom_at": "Γ", "distance_to_the_next_conduction_band_eV": 0.0, "hole_mass_mₑ": 0.33, "hole_masses_by_direction_mₑ": {"in the ab plane": 0.23, "along c": 7.0}, "hole_density_of_states_mass_mₑ": 0.66, "effective_density_of_valence_states_at_300_K_per_cm3": 1.3e+19, "valence_top_at": "Γ", "distance_to_the_next_valence_band_eV": 0.24}, "structure": {"cell": {"a": 3.973, "c": 7.801}, "sites": [["Nd", "2d", "1/3", "2/3", 0.2586], ["H", "2d", "1/3", "2/3", 0.7428], ["Se", "1a", 0, 0, 0], ["S", "1b", 0, 0, 0.5]], "relaxed_in": "r²SCAN", "starting_structure": "a calculated one from the Alexandria database"}, "ground_state": {"method": "r²SCAN", "program": "our DFT code", "energy_above_hull_meV_per_atom": 1, "magnetic_order_without_4f_moments": "none"}, "run_times": {"this_property": ["Our DFT code, r²SCAN single point with band energies, 6 runs (6 atoms, 108 k-points): from 7 s (bands at 126 k-points) to 28 s (bands at 320 k-points) on 4 vCPUs (Intel Xeon), summing to 75 s.", "BoltzTraP2, band interpolation and Boltzmann transport (6 atoms, 5 bands, 392 irreducible k-points): 24 s on 4 vCPUs (Intel Xeon).", "Together these used 6.6 vCPU-minutes."]}}